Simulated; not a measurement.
{"formula": "NaV2Se3S", "space_group": "Pm", "property": "relaxed structure and formation energy", "method": {"name": "r²SCAN", "program": "dft", "known_error": "On magnetic metals in our tests, it missed measured formation enthalpies by 0.08 eV per atom and volumes by 2% on average. Its competing phases and elements may have used any of our builds. Put on one zero, their energies agreed within 0.13 meV per atom in nine of ten, but about one magnetic run in fifty ended in another state."}, "notes": ["A learned potential took the relaxation's first steps, and DFT finished it. No distortion of lower symmetry was looked for, except any that an order of spins or orbitals brings, so the crystal may be unstable against one.", "The hull is built from a list of measured and predicted phases of these elements, in the same method. Most of those were relaxed by a learned potential and then loosely by DFT, which in a few left the potential's cell as it was.", "In our tests the cohesive energies of 22 transition metals missed by 0.4 eV per atom on average, and a compound carries its elements' errors in proportion.", "A label such as V1 counts that element's sites, in the structure's order.", "The formation energy is relative to bcc Na, bcc V, trigonal Se and orthorhombic S₈.", "Our list of phases has no other structure of this formula, so none was compared.", "r²SCAN can give a metal moments that are too large, or that the real one lacks, and can choose the wrong order."], "caution": "Some of these results are doubtful; see the notes after them.", "structure": {"cell": {"a": 6.079, "b": 3.53, "c": 7.691, "beta": 109.13}, "sites": [["Na", "1a", 0, 0, 0], ["V", "1a", 0.1493, 0, 0.4933], ["V", "1b", 0.7069, 0.5, 0.4756], ["Se", "1a", 0.5886, 0, 0.6725], ["Se", "1b", 0.1058, 0.5, 0.7092], ["Se", "1b", 0.2719, 0.5, 0.2982], ["S", "1a", 0.7713, 0, 0.2864]], "relaxed_in": "r²SCAN", "before_relaxation": {"source": "a calculated one, made by putting other elements into a structure from the Materials Project or the Crystallography Open Database and relaxing it with the learned potential PET-OMat", "space_group": "Pm", "cell": {"a": 6.033, "b": 3.402, "c": 7.923, "beta": 109.88}, "sites": [["Na", "1a", 0, 0, 0], ["V", "1a", 0.1579, 0, 0.4881], ["V", "1b", 0.7416, 0.5, 0.4732], ["Se", "1a", 0.6093, 0, 0.662], ["Se", "1b", 0.1346, 0.5, 0.7109], ["Se", "1b", 0.2895, 0.5, 0.3001], ["S", "1a", 0.777, 0, 0.2771]]}}, "values": {"formation_energy_eV_per_atom": -1.072, "energy_above_hull_meV_per_atom": 14, "cohesive_energy_eV_per_atom": 4.07, "band_gap_eV": 0.0, "states_at_fermi_level_per_eV_per_atom": 0.11, "unenhanced_sommerfeld_coefficient_mJ_per_K2_per_mol_of_atoms": 0.25, "density_g_per_cm3": 4.19, "volume_Å3_per_atom": 22.27, "magnetic_order": "ferromagnetic", "kind_of_order_is_decided_in_this_method": false, "net_moment_μB_per_formula_unit": 3.02, "dimensions_of_bonding": 3, "is_polar": true, "nearest_neighbours_Å": {"V–S": 2.33, "V–Se": 2.5, "Na–Se": 2.91}, "neighbours": {"Na": "5 Se (1 at 2.91, 2 at 2.94 and 2 at 3.08 Å) and 1 S at 2.97 Å [distorted NaSe₅S trigonal prism]", "V1": "1 S at 2.33 Å, 5 Se (2 at 2.50, 1 at 2.57 and 2 at 2.58 Å) and 2 V at 3.18 Å [VSSe₅ octahedron, angles 82 to 99°]", "V2": "2 S at 2.40 Å, 4 Se (1 at 2.50, 1 at 2.55 and 2 at 2.58 Å) and 2 V at 3.18 Å [VS₂Se₄ octahedron, angles 83 to 97°]", "Se1": "3 V (1 at 2.57 and 2 at 2.58 Å) and 1 Na at 2.91 Å", "Se2": "3 V at 2.50 Å and 2 Na at 3.08 Å", "Se3": "3 V (1 at 2.55 and 2 at 2.58 Å) and 2 Na at 2.94 Å", "S": "3 V (1 at 2.33 and 2 at 2.40 Å) and 1 Na at 2.97 Å"}, "shortest_distances_of_other_pairs_Å": {"Na–Na": 3.53, "Na–V": 3.6}, "lowest_mixture_of_other_formulas": [{"formula": "NaV2Se4", "space_group": "C2/m", "share_of_atoms": 0.75, "formation_energy_eV_per_atom": -1.039, "structure_is_from": "Alexandria"}, {"formula": "NaV2S4", "space_group": "C2/m", "share_of_atoms": 0.25, "formation_energy_eV_per_atom": -1.227, "structure_is_from": "Alexandria"}], "energy_above_that_mixture_meV_per_atom": 14}, "notes_on_the_results": {"notes": ["The states at the Fermi level are averaged over about 0.1 eV. Its bands overlap so little that this average may be what gives it most of them, so they and the Sommerfeld coefficient are only rough.", "Through its 5 Se and 1 S, Na shares a face with 1 V, edges with 2 Na and 3 V, and corners with 9 V. Through its 5 Se and 1 S, V1 shares a face with 1 Na, edges with 1 Na and 6 V, and corners with 5 Na. Through its 4 Se and 2 S, V2 shares edges with 2 Na and 6 V, and corners with 4 Na.", "The magnetic order is undecided, since the lowest states are too close to rank with confidence.", "It has no gap, as the valence and conduction bands overlap, by at least 0.04 eV.", "Its bands, in r²SCAN, touch or overlap only slightly, and that functional can close a real gap."]}, "run_times": {"relaxation_and_ground_state": ["The learned potential PET-OMat, first guess at the structure, which DFT may not use (7 atoms): 8 s on 4 vCPUs (AMD EPYC).", "r²SCAN single point, 9 runs (7 atoms): from 12 s (200 k-points, light settings) to 38 s (200 k-points, spin-polarised, light settings) on 4 vCPUs (Intel Xeon), summing to 4.6 min.", "r²SCAN single point, 16 runs (spin-polarised): from 16 s (7 atoms, 280 k-points, light settings) to 2.3 min (28 atoms, 70 k-points, light settings) on 16 vCPUs (Intel Xeon), summing to 13 min.", "r²SCAN relaxation, 3 runs (spin-polarised): from 55 s (7 atoms, 240 k-points, 7 steps) to 12 min (28 atoms, 72 k-points, 15 steps) on 16 vCPUs (Intel Xeon), summing to 14 min.", "r²SCAN single point with band energies, 3 runs (7 atoms, 576 k-points, spin-polarised): from 14 s (bands at 19 k-points) to 51 s (bands at 374 k-points) on 16 vCPUs, summing to 96 s.", "Together these used 8.1 vCPU-hours."]}}